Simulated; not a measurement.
{"formula": "Ca2Ge", "space_group": "Pnma", "property": "lattice thermal conductivity", "of": {"temperature_K": 300}, "method": {"name": "the phonons' Boltzmann equation with three-phonon, four-phonon and isotope scattering, and wave-like tunnelling between branches, on forces from r²SCAN", "program": "The DFT code, phono3py 4.13 and FourPhonon 1.3, with our own scripts for the force constants", "known_error": "In our test of r²SCAN near 300 K on 44 crystals that are bonded in three dimensions, it lay typically 13% above single crystals' measured values and 50% above polycrystals', and one in ten was off by a factor of 2."}, "notes": ["The conductivity is a mean over directions, for the perfect lattice as it is at 0 K, whether or not that survives to this temperature.", "The force constants were fitted to the forces in 118 randomly displaced supercells, with Born charges found by perturbation theory with r²SCAN.", "The strongest bonds set the cubic forces' share, which says little of a loosely held atom.", "The carriers' medians are weighted by the heat that each mode carries, and that of the free path needn't be the product of the other two. These medians follow whichever modes still carry the heat, so more scattering can raise them.", "Branches are counted from the lowest at each wavevector.", "The phonons' mesh has 637 wavevectors, and a listed mode's share of the heat is that of all its equivalent wavevectors together. The modes nearest Γ also stand for the longer waves that the mesh misses, so their shares, and those of the lowest frequencies, depend on the mesh.", "Tunnelling between branches is in the conductivity, and is left out of the shares of the heat and of the medians.", "The grains' walls are taken to scatter every phonon. The values by axis within one grain have the bulk crystal's tunnelling.", "An element's sites are numbered in the order in which the structure lists them.", "Wavevectors q are in the reciprocal axes of the conventional cell."], "structure": {"cell": {"a": 7.654, "b": 4.832, "c": 9.015}, "sites": [["Ca", "4c", 0.0188, 0.25, 0.1768], ["Ca", "4c", 0.1531, 0.25, 0.5757], ["Ge", "4c", 0.2536, 0.25, 0.8966]], "relaxed_in": "r²SCAN", "starting_structure": "a calculated one from the Materials Project"}, "values": {"conductivity_W_per_m_K": 1.8, "conductivity_by_axis_W_per_m_K": {"a": 1.8, "b": 1.9, "c": 1.7}, "isotopically_pure_conductivity_W_per_m_K": 1.8, "conductivity_in_100_nm_grains_W_per_m_K": 1.5, "conductivity_by_axis_within_one_100_nm_grain_W_per_m_K": {"a": 1.5, "b": 1.6, "c": 1.4}, "frequency_below_which_heat_is_carried_in_100_nm_grains_cm-1": {"50%": 64, "90%": 154}, "percent_of_heat_by_the_lowest_three_branches_in_100_nm_grains": 53, "lattice_thermal_diffusivity_mm2_per_s": 1.3, "isochoric_heat_capacity_MJ_per_m3_K": 1.43, "heat_carriers": {"median_free_path_nm": 11, "median_speed_km_per_s": 2.3, "median_lifetime_ps": 4.6, "percent_of_heat_capacity_that_carries_half_the_heat": 1.7}, "frequency_below_which_heat_is_carried_cm-1": {"50%": 54, "90%": 144}, "percent_of_heat_by_frequency_cm-1": {"0 to 40": 35, "40 to 60": 20, "60 to 80": 13, "80 to 100": 9, "100 to 120": 6, "120 to 140": 5, "140 to 160": 4, "160 to 180": 2, "over 180": 5}, "percent_of_heat_by_branch": {"1": 18, "2": 18, "3": 25, "4": 5, "5": 5, "6": 3, "7 to 36": 26}, "modes_that_carry_the_most_heat": [{"branch": 3, "at": "q = (0, 0, 1/7)", "equivalent_wavevectors": 2, "frequency_cm-1": 25, "speed_km_per_s": 4.7, "lifetime_ps": 33, "percent_of_heat": 3.0}, {"branch": 3, "at": "q = (0, 1/13, 0)", "equivalent_wavevectors": 2, "frequency_cm-1": 26, "speed_km_per_s": 4.7, "lifetime_ps": 29, "percent_of_heat": 2.7}, {"branch": 3, "at": "q = (1/7, 1/13, 1/7)", "equivalent_wavevectors": 8, "frequency_cm-1": 46, "speed_km_per_s": 4.4, "lifetime_ps": 7.8, "percent_of_heat": 2.1}, {"branch": 3, "at": "q = (1/7, 0, 0)", "equivalent_wavevectors": 2, "frequency_cm-1": 26, "speed_km_per_s": 4.0, "lifetime_ps": 23, "percent_of_heat": 1.9}, {"branch": 3, "at": "q = (1/7, 0, 1/7)", "equivalent_wavevectors": 4, "frequency_cm-1": 36, "speed_km_per_s": 4.2, "lifetime_ps": 14, "percent_of_heat": 1.9}, {"branch": 3, "at": "q = (0, 1/13, 1/7)", "equivalent_wavevectors": 4, "frequency_cm-1": 36, "speed_km_per_s": 4.6, "lifetime_ps": 11, "percent_of_heat": 1.7}, {"branch": 3, "at": "q = (1/7, 1/13, 0)", "equivalent_wavevectors": 4, "frequency_cm-1": 40, "speed_km_per_s": 4.8, "lifetime_ps": 9.2, "percent_of_heat": 1.7}, {"branch": 1, "at": "q = (1/7, 1/13, 0)", "equivalent_wavevectors": 4, "frequency_cm-1": 20, "speed_km_per_s": 2.3, "lifetime_ps": 32, "percent_of_heat": 1.4}], "heat_capacity_weighted_anharmonic_linewidth_percent_of_frequency": 2.0, "cubic_forces_at_classical_thermal_displacements_percent_of_harmonic": 18, "four_phonon_percent_of_heat_carrying_phonons_scattering": 8, "tunnelling_percent_of_conductivity": 11}, "ground_state": {"method": "r²SCAN", "program": "dft", "energy_above_hull_meV_per_atom": 0, "magnetic_order": "none"}, "notes_on_the_results": {"notes": ["The conductivity would be 8% higher without four-phonon scattering, and unchanged in the relaxation-time approximation.", "Our own correction for the longest sound waves, which phono3py's mesh samples poorly, gives 10% of the conductivity.", "Tunnelling isn't calculated again for the mean values without four-phonon scattering, with one isotope of each element and in grains, but is held at 0.21 W/(m K).", "By the fitted force constants, the lowest optical mode at Γ is 74 cm⁻¹, moving the atoms mostly along b, with 69% of its kinetic energy on Ge and 31% on Ca (18% on Ca1 and 14% on Ca2); and the lowest mode of the waves that double the cell, at q = (0, 0, 1/2), is 46 cm⁻¹, moving the atoms mostly along b, with 51% of its kinetic energy on Ge and 49% on Ca (28% on Ca1 and 22% on Ca2).", "A separate calculation of its harmonic spectrum, by frozen waves, found no imaginary mode at its own wavevectors.", "The remaining notes are on the crystal's structure and ground state.", "At its size, the gap in r²SCAN is typically 20 to 40% too narrow, by our tests, and can be under half the real one."]}, "run_times": {"this_property": ["Drawing of randomly displaced supercells: 2 s on 4 vCPUs (Intel Xeon).", "r²SCAN single point, 116 runs: from 9 s (36 atoms, 8 k-points) to 38 s (60 atoms, 2×2×2 k-mesh) on 16 vCPUs (AMD EPYC), summing to 36 min.", "r²SCAN single point, 6 runs (48 atoms, 4 k-points): 30 to 32 s each on 4 vCPUs (AMD EPYC), summing to 3.1 min.", "r²SCAN DFPT permittivity and Born charges with their ground state (12 atoms, 120 k-points, further k-points of its own for the field's response): 92 s on 16 vCPUs (Intel Xeon).", "phono3py and FourPhonon, phonon Boltzmann transport with three-phonon scattering and randomly sampled four-phonon processes, after a fit of force constants to given forces (12 atoms, 637 three-phonon q-points): 2.4 min on 16 vCPUs (AMD EPYC).", "Together these used 11 vCPU-hours."]}}